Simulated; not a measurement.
{"formula": "Y6Pd2Ag", "space_group": "Immm", "property": "relaxed structure and formation energy", "method": {"name": "r²SCAN", "program": "dft", "known_error": "On alloys and other crystals with few anions or none in our tests, it missed measured formation enthalpies by 0.05 eV per atom and volumes by 1.5% on average. Its competing phases and elements may have used any of our builds. Put on one zero, their energies agreed within 0.13 meV per atom in nine of ten, but about one magnetic run in fifty ended in another state."}, "notes": ["A learned potential took the relaxation's first steps, and DFT finished it. No distortion of lower symmetry was looked for, except any that an order of spins or orbitals brings, so the crystal may be unstable against one.", "The hull is built from a list of measured and predicted phases of these elements, in the same method. Most of those were relaxed by a learned potential and then loosely by DFT, which in a few left the potential's cell as it was.", "In our tests the cohesive energies of 22 transition metals missed by 0.4 eV per atom on average, and a compound carries its elements' errors in proportion.", "The states at the Fermi level are averaged over about 0.1 eV.", "A label such as Y1 counts that element's sites, in the structure's order.", "The formation energy is relative to hcp Y (ferromagnetic in r²SCAN, unlike the real metal; the moments lower that metal by about 40 meV per Y atom), fcc Pd (ferromagnetic in r²SCAN, unlike the real metal; the moments lower that metal by about 10 meV per Pd atom) and fcc Ag.", "Our list of phases has no other structure of this formula, so none was compared."], "values": {"formation_energy_eV_per_atom": -0.475, "energy_above_hull_meV_per_atom": 20, "cohesive_energy_eV_per_atom": 4.45, "band_gap_eV": 0.0, "states_at_fermi_level_per_eV_per_atom": 0.95, "unenhanced_sommerfeld_coefficient_mJ_per_K2_per_mol_of_atoms": 2.24, "density_g_per_cm3": 5.99, "volume_Å3_per_atom": 26.29, "magnetic_order": "none", "dimensions_of_bonding": 3, "is_polar": false, "nearest_neighbours_Å": {"Pd–Pd": 2.72, "Y–Pd": 2.76, "Y–Ag": 3.07}, "neighbours": {"Y1": "2 Pd at 2.87 and 3.29 Å, 2 Ag at 3.07 and 3.25 Å and 9 Y at 3.52 to 3.70 Å", "Y2": "3 Pd (1 at 2.76 and 2 at 3.00 Å), 1 Ag at 3.34 Å and 10 Y at 3.50 to 3.81 Å", "Y3": "3 Pd (2 at 3.00 and 1 at 3.13 Å), 2 Ag at 3.21 and 3.73 Å and 9 Y at 3.49 to 3.81 Å", "Pd1": "8 Y (2 at 2.87, 4 at 3.00 and 2 at 3.13 Å), 1 Pd at 3.08 Å and 1 Ag at 3.33 Å", "Pd2": "1 Pd at 2.72 Å and 8 Y (2 at 2.76, 4 at 3.00 and 2 at 3.29 Å)", "Ag1": "12 Y (4 at 3.25, 4 at 3.34 and 4 at 3.73 Å) [icosahedron]", "Ag2": "8 Y (4 at 3.07 and 4 at 3.21 Å) and 2 Pd at 3.33 Å"}, "lowest_mixture_of_other_formulas": [{"formula": "Y3Pd", "space_group": "Pnma", "share_of_atoms": 0.667, "formation_energy_eV_per_atom": -0.481, "structure_is_from": "the Materials Project"}, {"formula": "YAg", "space_group": "Pm-3m", "share_of_atoms": 0.222, "formation_energy_eV_per_atom": -0.323, "structure_is_from": "the Materials Project"}, {"formula": "YPd", "space_group": "Cmcm", "share_of_atoms": 0.111, "formation_energy_eV_per_atom": -0.921, "structure_is_from": "the Materials Project"}], "energy_above_that_mixture_meV_per_atom": 20}, "structure": {"cell": {"a": 9.47, "b": 9.743, "c": 10.259}, "sites": [["Y", "8l", 0, 0.31, 0.2391], ["Y", "8m", 0.1992, 0, 0.1705], ["Y", "8n", 0.2852, 0.321, 0], ["Pd", "4g", 0, 0.1579, 0], ["Pd", "4i", 0, 0, 0.3674], ["Ag", "2b", 0, 0.5, 0.5], ["Ag", "2d", 0.5, 0, 0.5]], "relaxed_in": "r²SCAN", "before_relaxation": {"source": "a calculated one from the Alexandria database", "space_group": "Immm", "cell": {"a": 9.521, "b": 9.694, "c": 10.307}, "sites": [["Y", "8l", 0, 0.309, 0.2408], ["Y", "8m", 0.2009, 0, 0.1718], ["Y", "8n", 0.2829, 0.3202, 0], ["Pd", "4g", 0, 0.1575, 0], ["Pd", "4i", 0, 0, 0.3679], ["Ag", "2b", 0, 0.5, 0.5], ["Ag", "2d", 0.5, 0, 0.5]]}}, "notes_on_the_results": {"notes": ["No lower state came from starting with parallel or opposed spins."]}, "run_times": {"relaxation_and_ground_state": ["The learned potential PET-MAD, first guess at the structure, which DFT may not use (18 atoms): 13 s on 4 vCPUs (AMD EPYC).", "r²SCAN single point, 3 runs (18 atoms): from 12 s (72 k-points, light settings) to 61 s (3×3×3 k-mesh, spin-polarised) on 4 vCPUs, summing to 87 s.", "r²SCAN single point, 19 runs: from 10 s (18 atoms, 4×4×4 k-mesh, spin-polarised, light settings) to 70 s (36 atoms, 36 k-points, spin-polarised, light settings) on 16 vCPUs, summing to 7.9 min.", "r²SCAN relaxation (18 atoms, 96 k-points, 5 steps): 52 s on 16 vCPUs (Intel Xeon).", "r²SCAN single point with band energies (18 atoms, 96 k-points, bands at 107 k-points): 80 s on 16 vCPUs (Intel Xeon).", "Together these used 2.8 vCPU-hours."]}}